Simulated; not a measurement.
{"formula": "K3LaTe2O9", "space_group": "P6_3/mmc", "property": "band gap", "method": {"name": "HSE06, without phonons or spin–orbit coupling, but for the values that name the coupling", "program": "dft", "known_error": "In our tests on crystals other than halides to which it gave 4 to 6 eV, HSE06 missed 14 measured band gaps by 0.4 eV on average, nearly always too narrow, and 28 edges of absorption by as much, either way."}, "notes": ["The change that spin–orbit coupling makes to the gap is from HSE06 made self-consistent with it."], "values": {"band_gap_eV": 4.75, "gap_type": "direct", "valence_top_at": "Γ", "conduction_bottom_at": "Γ", "least_direct_gap_eV": 4.75, "band_gap_with_spin_orbit_eV": 4.76, "least_direct_gap_with_spin_orbit_eV": 4.76}, "structure": {"cell": {"a": 6.075, "c": 15.1}, "sites": [["K", "2b", 0, 0, 0.25], ["K", "4f", "1/3", "2/3", 0.1172], ["La", "2a", 0, 0, 0], ["Te", "4f", "1/3", "2/3", 0.6561], ["O", "6h", 0.5288, 0.0576, 0.25], ["O", "12k", 0.1794, 0.3588, 0.5946]], "relaxed_in": "r²SCAN", "starting_structure": "a measured one from the Crystallography Open Database"}, "ground_state": {"method": "r²SCAN", "program": "dft", "energy_above_hull_meV_per_atom": 0, "band_gap_eV": 3.62, "band_gap_with_spin_orbit_eV": 3.63, "magnetic_order": "none"}, "run_times": {"this_property": ["HSE06 single point with band energies (30 atoms, 18 k-points, bands at 2 k-points): 40 s on 16 vCPUs (AMD EPYC).", "HSE06 single point (30 atoms, 18 k-points): 20 s on 16 vCPUs (AMD EPYC).", "HSE06+SOC single point (30 atoms, 18 k-points): 83 s on 32 vCPUs (AMD EPYC).", "Together these used 60 vCPU-minutes."]}}